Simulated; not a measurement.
{"formula": "ZrRh2Zn", "space_group": "P4/mmm", "property": "optical response and colour of a metal", "method": {"name": "r²SCAN", "program": "dft", "known_error": "In our tests on 21 metals, its reflectance near 633 nm missed the measured one by 4 percentage points in the median, but by 19 to 28 in copper, TiN and AuAl₂, and in an earlier test by 38 in VN."}, "notes": ["The spectrum is that of independent particles, without local fields or spin–orbit coupling. The free electrons' damping isn't calculated, but taken as 0.1 eV. The transitions between bands are smeared by 0.1 eV, and their lifetimes, which would smooth peaks and dips, are left out.", "A reflectance is a flat surface's at normal incidence, and the colour is that of its mirror reflection in daylight. They and ε are means over polarisations. The film is free-standing and has that mean ε, and the sunlight is AM1.5G. The sphere is far smaller than the wavelength, and a value for a range is a mean over photon energy.", "The lowest plasmon is taken as the first energy at which ε₁ rises through zero with an ε₂ under 2, or under 5 if that zero is sharp. The strongest peak of energy loss can lie far higher. Over 8 eV ε₁ often grazes zero, so the plasmon can be many eV wide, and another zero could have counted. Its energy hasn't been tested against measurement."], "structure": {"cell": {"a": 4.203, "c": 3.443}, "sites": [["Zr", "1a", 0, 0, 0], ["Rh", "2e", 0, 0.5, 0.5], ["Zn", "1c", 0.5, 0.5, 0]], "relaxed_in": "r²SCAN", "starting_structure": "a calculated one from the Open Quantum Materials Database"}, "values": {"unscreened_plasma_energy_of_free_electrons_eV": 3.2, "least_unscreened_plasma_energy_over_polarisations_eV": 3.11, "polarisation_of_plasmon_and_onset": "none, as they are those of the mean ε", "lowest_plasmon_eV": 13.74, "interband_onset_eV": null, "reflectance_percent": {"450 nm": 59, "550 nm": 55, "633 nm": 55, "650 nm": 55}, "permittivity_at_633_nm": {"ε1": 11, "ε2": 27}, "interband_ε2": {"0.5 eV": 11, "0.75 eV": 12, "1 eV": 24, "1.25 eV": 27, "1.5 eV": 34, "2 eV": 27, "3 eV": 22, "5 eV": 10}, "colour_CIELAB": {"L*": 79, "a*": 2, "b*": -3, "C*": 3}, "sunlight_absorbed_by_an_opaque_piece_percent": 45, "daylight_through_a_10_nm_film_percent": 15, "width_of_hyperbolic_range_eV": 0.0, "absorption_of_a_small_sphere_in_water_um2_per_um3": {"400 to 700 nm": 8.9, "700 to 1350 nm": 2.7}, "mean_interband_ε2_from_800_to_2500_nm": 22}, "ground_state": {"method": "r²SCAN", "program": "dft", "energy_above_hull_meV_per_atom": 15, "magnetic_order": "none"}, "notes_on_the_results": {"notes": ["The free electrons' plasma energy is 3.20 eV (3.1 across c and 3.4 along c). The mean ε₁ first rises through zero at 0.51 eV, but with an ε₂ of 18 that is too damped to count as a plasmon. The lowest zero that is sharp, or has little loss, is the plasmon at 13.74 eV.", "Up to 8 eV, the mean ε₂ of the transitions between bands has a local peak of 34 at 1.6 eV. It is already over 1 at 0.3 eV, the lowest energy that is looked at, so no onset is given. A clear window, in which it stays under 1 just above the plasmon, is looked for only where the plasmon lies under 5 eV.", "The absorption of a small sphere of it in water has no strong, clear peak between 0.5 and 5 eV, but rises to 48 μm² per μm³ by 5 eV. The sphere's plasmon needs ε₁ near −3.5 and a small ε₂.", "From 3.20 eV to 3.84 eV, ε₁ is negative for one polarisation and positive for another, and that is the widest of several such stretches. But to count as hyperbolic it has to be larger in size than ε₂ in both, and no such range is 0.05 eV wide. Within that stretch it comes nearest at 3.34 eV, where ε is −1.2 + 17i across c and 1.5 + 21i along c.", "The remaining notes are on the crystal's structure and ground state.", "The crystal lies 15 meV per atom above another structure of this formula, one from the Materials Project in space group Fm-3m."]}, "run_times": {"this_property": ["r²SCAN single point with independent-particle optics (4 atoms, 900 k-points, 225-point k-mesh for the optics, 67 bands, k·p interpolation between the k-points): 37 s on 4 vCPUs (AMD EPYC)."]}}